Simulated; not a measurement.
{"formula": "La2ScRhO6", "space_group": "P2_1/c", "property": "refractive index and optical absorption", "method": {"name": "r²SCAN by independent particles, moved to HSE06's gap, without excitons, local fields, phonons or spin–orbit coupling", "program": "dft", "known_error": "In our tests on 54 crystals with direct gaps over 1.2 eV, it missed the refractive index measured below the gap by 3% on average, while Abbe numbers were about a quarter too high, and absorption near the edge was often only half the measured."}, "notes": ["r²SCAN misplaces the f levels of La, so the transitions from or to them are unreliable.", "If this gap lies between the filled and the empty d levels of Rh, excitations within that shell can absorb light far below it.", "The onsets share the error of HSE06's gap. In our tests on 13 compounds of Ru, Rh or Os without moments, to which it gave under 2.3 eV, HSE06's gap was always wider than the measured one, by 0.35 eV on average.", "The remaining notes are on the crystal's structure and ground state.", "In our tests on compounds of Rh, Ir, Pd, Pt or Au with oxygen or a halogen, the gap in r²SCAN was typically 30 to 50% narrower than HSE06's, which may itself be too wide."], "caution": "Some of these results are doubtful; see the notes after them.", "structure": {"cell": {"a": 5.618, "b": 5.716, "c": 9.741, "beta": 124.95}, "sites": [["La", "4e", 0.2611, 0.0455, 0.7507], ["Sc", "2a", 0, 0, 0], ["Rh", "2d", 0.5, 0, 0.5], ["O", "4e", 0.1636, 0.0239, 0.2518], ["O", "4e", 0.255, 0.7062, 0.0472], ["O", "4e", 0.3422, 0.2083, 0.0461]], "relaxed_in": "r²SCAN", "starting_structure": "a guess, made by putting other elements into another crystal's structure, and relaxing or resizing it with learned potentials"}, "values": {"refractive_index_at_long_wavelengths": 2.21, "electronic_permittivity": 4.86, "refractive_index_at_589_nm": 2.26, "refractive_index_at_589_nm_by_polarisation": {"at 48° from c": 2.25, "at 13° from a": 2.26, "along b": 2.27}, "birefringence_at_long_wavelengths": 0.017, "birefringence_at_589_nm": 0.02, "abbe_number": 29, "onset_of_direct_absorption_at_1_per_μm_eV": 3.85, "onset_above_band_gap_eV": 0.25, "onset_of_direct_absorption_at_10_per_μm_eV": 4.35, "direct_absorption_at_589_nm_per_μm": 0, "efficiency_of_an_ideal_solar_cell_0.5_μm_thick_by_direct_absorption_percent": 0.2}, "ground_state": {"method": "r²SCAN", "program": "dft", "energy_above_hull_meV_per_atom": 0, "magnetic_order": "none"}, "notes_on_the_results": {"notes": ["Every transition is moved up by 1.51 eV, which makes the least direct gap 3.70 eV, as in HSE06. The band gap in HSE06 is 3.60 eV, and without phonons nothing is absorbed between the two.", "The transition across r²SCAN's least direct gap, at Γ, is forbidden or nearly so: its Kane energy 2|p|²/m is under 0.01 eV. The first transition at that point whose mean Kane energy is 1 eV or more lies 1.72 eV higher.", "Some polarisation reaches 1 per μm at 3.80 eV, and at 3.91 eV all of them do, a spread of 0.11 eV. The first polarisation lies nearly perpendicular to the ab plane and the last along a, 82° apart.", "Up to 11 eV, the mean ε₂, smoothed, has peaks of 1.3 at 4.4 eV, 5.4 at 6.5 eV, 7.4 at 8.1 eV and 5.5 at 9.7 eV.", "Spin–orbit coupling, which is left out, narrows the band gap by 0.05 eV, and may move the onsets by as much."]}, "run_times": {"this_property": ["HSE06 single point with band energies (20 atoms, 36 k-points, bands at 8 k-points): 40 s on 16 vCPUs (AMD EPYC).", "r²SCAN single point with independent-particle optics, 2 runs (20 atoms, 72 k-points): 35 s (1 k-point for the optics, 97 empty bands) and 13 min (125 empty bands) on 4 vCPUs (AMD EPYC).", "Together these used 63 vCPU-minutes."]}}